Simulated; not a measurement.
{"formula": "Ca2AcPaSb4", "space_group": "P2/m", "property": "orbital make-up of the electronic states", "method": {"name": "r²SCAN+rVV10, with Löwdin's projections of the states", "program": "our DFT code", "known_error": "In our tests on 61 crystals, our DFT code and VASP agreed within 0.05 eV on a centre and 1 point on a share nine times in ten, but another choice of orbitals often changes a share by 10 to 60% of itself, and typically moves a centre by 0.1 eV, or by 0.3 for an early metal's d and 0.7 for a metal's p."}, "notes": ["Our DFT code projects the states on free atoms' orbitals, made orthogonal by Löwdin's method, and our own script averages over energy, so counts and shares are approximate.", "A shell's centre is the mean energy of the middle 80% of its filled states, over all its element's atoms, and its marks are the means around their 10% and 90% points. Its count includes its share of the bonds, so a formally empty shell has one too.", "Energies are from the valence-band top, and states are counted down to −12 eV, or −17 for Ac 6d, Pa 6d, Sb 5s and Sb 5p. A shell may have gaps between its marks, so its centre is a mean and needn't be a level. Weight in a distant band can pull a mark far out, and the centre too.", "In reality the 5f states of Pa are much changed by spin–orbit coupling and by correlation, which are left out, so their figures are only a rough guide.", "The shares of the highest filled and the lowest empty state are means over any states that are degenerate with them. Those within 0.3 eV can differ, since a flatter band nearby can outweigh that state.", "The rest of the states lies in shells that aren't named, such as most elements' outer s, or in no orbital, as between the atoms. Most metals' empty p shells aren't projected on, so their neighbours' counts and shares take in part of that weight.", "The empty d shell of Ca is projected on for the shares, and not for the counts.", "The d shells of Ca, Ac and Pa are wide enough to take in part of the neighbours' states, so their weight in the filled states can be too high.", "The f shell of Ac is empty in the free atom, so its count is mixed in from other states, and its weight in the filled states depends much on the projection.", "These states are calculated without spin–orbit coupling, which would split Sb 5p, and could mix or swap the make-up of the band edges.", "The remaining notes are on the crystal's structure and ground state.", "Few compounds of Pa have been made, so a missing competing phase is likelier than usual.", "The ground state's two gaps alone don't show whether spin–orbit coupling has inverted the bands."], "caution": "The crystal's structure or ground state is in some doubt; see the notes after the results.", "values": {"filled_shells": {"Ac 6d": {"electrons_per_atom": 2.1, "centre_eV": null, "lower_mark_eV": null, "upper_mark_eV": -0.9}, "Ac 5f": {"electrons_per_atom": 0.4, "centre_eV": -2.4, "lower_mark_eV": -8.3, "upper_mark_eV": -0.5}, "Pa 6d": {"electrons_per_atom": 2.9, "centre_eV": null, "lower_mark_eV": null, "upper_mark_eV": -1.1}, "Pa 5f": {"electrons_per_atom": 1.6, "centre_eV": -0.91, "lower_mark_eV": -2.0, "upper_mark_eV": -0.4}, "Sb 5s": {"electrons_per_atom": 1.6, "centre_eV": -8.48, "lower_mark_eV": -9.0, "upper_mark_eV": -7.3}, "Sb 5p": {"electrons_per_atom": 4.0, "centre_eV": -1.64, "lower_mark_eV": -3.0, "upper_mark_eV": -0.7}}, "shares_within_0.3_eV_of_the_valence_band_top_percent": {"Sb 5p": 59, "Pa 5f": 21, "Ca 3d": 7, "Ac 5f": 5, "Ac 6d": 3, "Pa 6d": 2, "the rest": 2}, "shares_within_0.3_eV_of_the_conduction_band_bottom_percent": {"Pa 5f": 85, "Pa 6d": 5, "Ca 3d": 4, "Ac 6d": 3, "Sb 5p": 1, "the rest": 1}, "shares_of_the_highest_filled_state_percent": {"Sb 5p": 76, "Ca 3d": 9, "Ac 5f": 9, "Pa 6d": 3, "the rest": 4}, "shares_of_the_lowest_empty_state_percent": {"Pa 6d": 42, "Ca 3d": 29, "Ac 6d": 21, "Sb 5p": 4, "the rest": 4}}, "structure": {"cell": {"a": 7.761, "b": 4.581, "c": 7.943, "beta": 109.72}, "sites": [["Ca", "1a", 0, 0, 0], ["Ca", "1f", 0, 0.5, 0.5], ["Ac", "1e", 0.5, 0.5, 0], ["Pa", "1g", 0.5, 0, 0.5], ["Sb", "2m", 0.2515, 0, 0.7283], ["Sb", "2n", 0.2614, 0.5, 0.2721]], "relaxed_in": "r²SCAN+rVV10", "starting_structure": "a calculated one from the Alexandria database"}, "ground_state": {"method": "r²SCAN+rVV10", "program": "our DFT code", "energy_above_hull_meV_per_atom": 48, "magnetic_order": "none"}, "notes_on_the_results": {"notes": ["Part of Ac 6d lies far down, among the s bands, which pull its lower mark down to −8.5 eV, and can pull its centre too, which comes out at −2.55 eV, so neither is given as a value.", "Part of Pa 6d lies far down, among the s bands, which pull its lower mark down to −8.5 eV, and can pull its centre too, which comes out at −2.73 eV, so neither is given as a value.", "The remaining notes are on the crystal's structure and ground state.", "In r²SCAN+rVV10, a gap as narrow as this crystal's is often half the real one, or less."]}, "run_times": {"this_property": ["Our DFT code, r²SCAN+rVV10 single point with density of states, 2 runs (8 atoms, 112 k-points, 768-point k-mesh for the density of states): 43 to 57 s each on 16 vCPUs (Intel Xeon).", "Of these, the runs added for the analysis of the shells (methods run: r²SCAN+rVV10) used 11 vCPU-minutes.", "Of these, the runs added for the analysis of the band edges (methods run: r²SCAN+rVV10) used 15 vCPU-minutes.", "A calculation may also rest on runs that weren't added for it."]}}